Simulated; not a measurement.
{"material": "amorphous Bi₃₅Al₁₉Te₄₆ oxide", "family": "optical oxide films and glasses", "design": {"base": "Te", "second": "Al", "second_percent": 19, "third": "Bi", "third_percent": 35, "fourth": null, "fourth_percent": 0}, "nominal_atomic_percent": {"Al": 6.96, "Bi": 12.82, "O": 63.37, "Te": 16.85}, "method": "One cell of this glass, which learned potentials quenched from the melt and DFT then relaxed. One cell's values scatter about the glass's. Springs kept the hot anions from pairing. So fast a quench leaves more disorder than a real glass has, and the composition may really crystallise or unmix. VASP then calculated the cells in r²SCAN+rVV10 at one k-point, without spin. A cell counts as relaxed if no force is over 0.15 eV/Å. A learned potential proposes how the ions follow a strain or a field, and directions in which it slides are pinned. That can leave one cell's modulus a fifth too high. The moduli are Voigt's averages, an upper bound. Neighbours are counted within 1.32 times the cation's usual distance to its three nearest anions, and their means are over the cations. The mean bond length averages each kind of bond's median. The formation energy is from the elements' crystals and molecules, whose runs had their own cutoff and k-meshes, with no correction. The electrons' responses are plain r²SCAN's. ε∞ and the Born charges are from our DFT code, by perturbation theory on a 3×3×3 mesh, and the ions' part of κ from its r²SCAN+rVV10 forces at one k-point. For the charges and the ions' part, our DFT code first relaxed each cell's atoms and volume again, in r²SCAN+rVV10. ε∞, the other values and any relaxed structure shown are of the cells as VASP had relaxed them. The spectrum is VASP's, of independent electrons on a 2×2×2 mesh, with the empty bands raised by HSE06's shift. Tauc's line is fitted where α is 30,000 to 200,000 per cm, and no gap is given where it ends well below the cells' lowest transitions. The index is at 633 nm, from our DFT code's ε∞, with that spectrum's dispersion.", "check_against_measurements": {"summary": "Against measurements on dense films and bulk glasses of oxides and oxynitrides, this method's mean error, and its root-mean-square error in a change, were: density 1% low and 5% (45 cases); Young's modulus 18% low and 21% (29 cases); index 1% high and 3% (34 cases); dielectric constant κ 3% low and 37% (76 cases); Tauc gap 13% low and 23% (31 cases, and 1 with no value). Over amorphous materials of all sorts, they were 1% high and 2% for 50 bond lengths, and 1% high and 13% for 53 coordination numbers. No formation energy or thermal conductivity was compared. Those cases had ε∞, the Born charges and the forces from VASP, so the index and κ with our DFT code's haven't been compared with measurements.", "properties": {"density": {"bar": "met", "least_change_taken_as_resolved": "12%"}, "Young's modulus": {"bar": "missed, with an error in a change of 21% (23% among films), against a bar of 11% and 64% for predicting no change", "least_change_taken_as_resolved": "26%"}, "refractive index": {"bar": "missed, with an error in a change of 4.1% among films, against a bar of 3.5% and 19% for predicting no change", "least_change_taken_as_resolved": "7%"}, "dielectric constant κ": {"bar": "missed, with an error in a change of 37% (45% among films), against a bar of 15% and 90% for predicting no change", "least_change_taken_as_resolved": "57%"}, "Tauc gap": {"bar": "missed, with an error in a change of 23%, against a bar of 9% and 39% for predicting no change", "least_change_taken_as_resolved": "26%"}, "mean bond length": {"bar": "missed, with an error in a change of 2.7% among films, against a bar of 2% and 22% for predicting no change", "least_change_taken_as_resolved": "4%"}, "mean coordination number": {"bar": "missed, with an error in a change of 13% (15% among films), against a bar of 10% and 69% for predicting no change", "least_change_taken_as_resolved": "17%"}}}, "atoms_in_the_cell": {"Al": 7, "Bi": 13, "O": 64, "Te": 17}, "density_g_per_cm3": 6.22, "youngs_modulus_gpa": 50.066, "mean_coordination": 4.405, "mean_bond_length_angstrom": 2.076, "formation_energy_ev_per_atom": -1.569, "static_dielectric_constant": 16.249, "refractive_index": 2.127, "tauc_gap_ev": 3.682, "bulk_modulus_gpa": 35.989, "shear_modulus_gpa": 19.74, "electronic_dielectric_constant": 4.279, "hse06_gap_between_levels_at_gamma_ev": 3.768, "failures": [], "structure_from_the_learned_potential": {"cubic_cell_side_angstrom": 11.792, "positions_angstrom": {"Al": [[10.367, 6.061, 6.412], [11.079, 6.276, 3.439], [7.447, 10.142, 6.306], [6.949, 7.149, 11.617], [5.816, 9.209, 3.906], [6.316, 10.364, 0.958], [9.412, 2.17, 9.743]], "Bi": [[4.264, 9.011, 7.999], [9.519, 7.802, 8.951], [1.921, 4.786, 4.893], [1.455, 0.228, 7.153], [1.131, 7.102, 8.316], [11.458, 10.827, 1.579], [8.73, 1.967, 6.425], [4.607, 1.778, 0.971], [3.357, 3.4, 9.121], [3.0, 9.99, 0.115], [4.709, 0.04, 5.849], [9.226, 4.853, 11.776], [2.367, 9.195, 5.141]], "O": [[11.132, 4.997, 7.707], [7.14, 8.872, 5.034], [6.005, 10.693, 7.227], [5.628, 3.175, 9.667], [9.158, 6.847, 5.152], [3.702, 1.397, 10.54], [3.102, 10.568, 6.919], [4.033, 0.859, 2.856], [9.836, 3.667, 5.541], [10.419, 7.817, 2.864], [5.763, 7.407, 10.214], [11.47, 1.342, 1.6], [3.026, 2.837, 4.523], [7.611, 11.51, 0.474], [2.57, 2.462, 1.253], [4.05, 5.567, 8.928], [7.203, 3.301, 7.359], [8.554, 0.66, 9.817], [3.499, 9.163, 2.141], [1.642, 6.158, 11.628], [0.84, 8.743, 0.855], [7.636, 3.851, 1.02], [8.355, 3.591, 9.986], [11.648, 6.013, 5.09], [8.113, 6.216, 10.614], [8.04, 2.137, 4.224], [10.502, 11.477, 11.51], [9.098, 10.836, 6.393], [3.084, 7.988, 9.686], [6.384, 10.339, 2.706], [5.496, 7.6, 3.202], [11.586, 7.559, 10.157], [10.725, 0.994, 5.33], [0.649, 6.238, 2.271], [0.199, 10.552, 6.302], [9.129, 11.411, 3.296], [7.905, 8.595, 7.337], [4.165, 1.154, 7.908], [10.935, 7.527, 7.368], [9.669, 9.275, 0.778], [1.172, 9.256, 8.403], [3.27, 4.151, 11.191], [0.446, 3.399, 4.077], [5.855, 6.016, 0.744], [8.341, 6.727, 1.276], [10.163, 2.375, 8.192], [2.381, 0.146, 4.914], [1.88, 4.304, 6.936], [10.377, 2.528, 11.15], [10.289, 9.965, 9.156], [2.727, 7.885, 6.75], [3.96, 10.594, 9.535], [4.833, 11.141, 0.405], [4.471, 9.765, 4.892], [0.962, 3.244, 9.264], [6.94, 11.574, 5.039], [2.907, 7.233, 4.09], [0.482, 3.817, 0.503], [8.708, 6.049, 7.46], [1.606, 11.384, 0.808], [6.897, 8.792, 0.468], [10.04, 4.886, 2.981], [5.002, 3.789, 2.119], [0.634, 0.008, 9.152]], "Te": [[0.306, 1.927, 11.721], [10.494, 10.929, 5.123], [10.372, 3.161, 3.748], [4.955, 0.431, 9.475], [0.081, 7.068, 0.499], [2.245, 4.448, 0.957], [0.165, 3.319, 7.558], [2.308, 1.432, 3.492], [6.909, 4.326, 8.902], [8.772, 10.884, 10.868], [8.734, 8.381, 2.155], [4.078, 6.585, 10.516], [7.593, 7.075, 6.168], [6.506, 4.889, 2.138], [0.27, 10.064, 9.835], [7.473, 0.512, 3.34], [3.774, 7.331, 2.453]]}}, "structure_relaxed_by_dft": {"cubic_cell_side_angstrom": 11.765, "positions_angstrom": {"Al": [[10.363, 6.08, 6.392], [11.078, 6.273, 3.414], [7.42, 10.138, 6.291], [6.95, 7.126, 11.596], [5.798, 9.173, 3.889], [6.306, 10.346, 0.955], [9.386, 2.174, 9.729]], "Bi": [[4.252, 8.982, 8.0], [9.503, 7.786, 8.94], [1.931, 4.76, 4.887], [1.45, 0.251, 7.1], [1.159, 7.071, 8.324], [11.435, 10.774, 1.562], [8.73, 1.948, 6.388], [4.581, 1.776, 0.951], [3.324, 3.405, 9.093], [3.001, 9.963, 0.1], [4.671, 0.028, 5.808], [9.22, 4.831, 0.008], [2.331, 9.156, 5.151]], "O": [[11.089, 4.994, 7.691], [7.126, 8.856, 5.023], [5.971, 10.677, 7.219], [5.615, 3.163, 9.589], [9.153, 6.873, 5.138], [3.68, 1.399, 10.505], [3.072, 10.52, 6.894], [4.02, 0.867, 2.867], [9.852, 3.647, 5.503], [10.413, 7.809, 2.835], [5.749, 7.376, 10.207], [11.424, 1.331, 1.598], [2.941, 2.715, 4.636], [7.615, 11.481, 0.472], [2.539, 2.467, 1.254], [4.004, 5.583, 8.93], [7.231, 3.313, 7.335], [8.539, 0.657, 9.788], [3.519, 9.122, 2.122], [1.616, 6.129, 11.575], [0.844, 8.721, 0.829], [7.629, 3.816, 1.056], [8.324, 3.593, 9.965], [11.64, 5.998, 5.068], [8.146, 6.247, 10.584], [8.0, 2.126, 4.227], [10.468, 11.432, 11.465], [9.076, 10.832, 6.375], [3.081, 7.985, 9.718], [6.368, 10.313, 2.702], [5.484, 7.56, 3.189], [11.55, 7.57, 10.16], [10.748, 0.962, 5.326], [0.669, 6.238, 2.246], [0.19, 10.498, 6.291], [9.088, 11.384, 3.309], [7.88, 8.593, 7.323], [4.102, 1.139, 7.881], [10.952, 7.525, 7.349], [9.643, 9.218, 0.751], [1.196, 9.242, 8.386], [3.257, 4.133, 11.174], [0.443, 3.42, 3.99], [5.875, 5.956, 0.726], [8.324, 6.702, 1.296], [10.16, 2.387, 8.186], [2.336, 0.022, 4.832], [1.861, 4.351, 6.958], [10.344, 2.535, 11.139], [10.28, 9.951, 9.112], [2.726, 7.82, 6.763], [3.929, 10.583, 9.518], [4.834, 11.139, 0.391], [4.452, 9.716, 4.882], [0.935, 3.288, 9.271], [6.898, 11.551, 5.024], [2.911, 7.194, 4.08], [0.457, 3.805, 0.536], [8.707, 6.079, 7.432], [1.61, 11.375, 0.809], [6.875, 8.767, 0.476], [10.019, 4.89, 2.964], [5.007, 3.778, 2.142], [0.621, 0.032, 9.1]], "Te": [[0.296, 1.93, 11.714], [10.477, 10.881, 5.122], [10.357, 3.168, 3.707], [4.923, 0.439, 9.432], [0.069, 7.059, 0.468], [2.221, 4.44, 0.954], [0.153, 3.333, 7.564], [2.285, 1.379, 3.484], [6.903, 4.321, 8.867], [8.742, 10.855, 10.829], [8.724, 8.356, 2.15], [4.069, 6.573, 10.521], [7.588, 7.084, 6.149], [6.504, 4.872, 2.153], [0.277, 10.067, 9.785], [7.442, 0.514, 3.332], [3.765, 7.295, 2.446]]}}, "run_times": ["melt and quench on the learned potential PET-MAD-S 1.6, 6 runs (101 atoms): 7,364 to 9,084 s each on 4 vCPUs (AMD EPYC).", "r²SCAN response to a field in our DFT code, 8 runs (101 atoms): 31 to 40 s each on one H100.", "r²SCAN+rVV10 relaxation in our DFT code, 4 runs (101 atoms): 95 to 200 s each on 8 vCPUs (AMD EPYC, Intel Xeon).", "r²SCAN+rVV10 force constants in our DFT code, along moves proposed by the learned potential PET-MAD-S 1.6, 4 runs (101 atoms): 185 to 434 s each on 8 vCPUs (AMD EPYC, Intel Xeon)."]}